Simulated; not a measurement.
{"formula": "C21H18O", "space_group": "P-1", "property": "orbital make-up of the electronic states", "method": {"name": "r²SCAN+rVV10, with Löwdin's projections of the states", "program": "our DFT code", "known_error": "In our tests on 61 crystals, our DFT code and VASP agreed within 0.05 eV on a centre and 1 point on a share nine times in ten, but another choice of orbitals often changes a share by 10 to 60% of itself, and typically moves a centre by 0.1 eV, or by 0.3 for an early metal's d and 0.7 for a metal's p."}, "notes": ["Our DFT code projects the states on free atoms' orbitals, made orthogonal by Löwdin's method, and our own script averages over energy, so counts and shares are approximate.", "A shell's centre is the mean energy of the middle 80% of its filled states, over all its element's atoms, and its marks are the means around their 10% and 90% points. Its count includes its share of the bonds, so a formally empty shell has one too.", "What a shell has below the lowest energy that is counted, as in the 2s bands of N, O and F, is left out, so its count can be short.", "Energies are from the valence-band top, and states are counted down to −12 eV. A shell may have gaps between its marks, so its centre is a mean and needn't be a level. Weight in a distant band can pull a mark far out, and the centre too.", "The shares of the highest filled and the lowest empty state are means over any states that are degenerate with them. Those within 0.3 eV can differ, since a flatter band nearby can outweigh that state.", "The rest of the states lies in shells that aren't named, such as most elements' outer s, or in no orbital, as between the atoms.", "The remaining notes are on the crystal's structure and ground state.", "In a crystal of molecules, the gap in r²SCAN+rVV10 was typically 35 to 45% narrower than by G₀W₀ in our tests."], "structure": {"cell": {"a": 5.678, "b": 8.864, "c": 15.433, "alpha": 94.52, "beta": 99.99, "gamma": 106.72}, "sites": [["C", "2i", 0.0122, 0.1195, 0.2856], ["C", "2i", 0.0095, 0.1627, 0.6213], ["C", "2i", 0.0167, 0.2947, 0.5778], ["C", "2i", 0.0539, 0.2879, 0.2651], ["C", "2i", 0.0581, -0.002, 0.7993], ["C", "2i", 0.0705, 0.8931, 0.0745], ["C", "2i", 0.094, 0.5096, 0.8015], ["C", "2i", 0.1253, 0.9996, 0.1514], ["C", "2i", 0.1489, 0.596, 0.2195], ["C", "2i", 0.141, 0.6628, 0.7796], ["C", "2i", 0.1688, 0.2164, 0.9552], ["C", "2i", 0.1767, 0.0765, 0.6114], ["C", "2i", 0.1814, 0.9345, 0.6566], ["C", "2i", 0.1858, 0.3397, 0.5222], ["C", "2i", 0.2232, 0.3383, 0.0349], ["C", "2i", 0.2965, 0.3951, 0.2867], ["C", "2i", 0.299, 0.1031, 0.8304], ["C", "2i", 0.3443, 0.5482, 0.2637], ["C", "2i", 0.3528, 0.2111, 0.907], ["C", "2i", 0.3505, 0.1259, 0.5576], ["C", "2i", 0.3534, 0.2549, 0.5121], ["H", "2i", 0.1102, 0.6379, 0.4119], ["H", "2i", 0.1247, 0.8707, 0.3363], ["H", "2i", 0.1191, 0.2923, 0.0852], ["H", "2i", 0.192, 0.1137, 0.3222], ["H", "2i", 0.1828, 0.7146, 0.201], ["H", "2i", 0.1682, 0.442, 0.0161], ["H", "2i", 0.2156, 0.8947, 0.0368], ["H", "2i", 0.1876, 0.4406, 0.4866], ["H", "2i", 0.2464, 0.4713, 0.8352], ["H", "2i", 0.3128, 0.0827, 0.174], ["H", "2i", 0.3297, 0.7451, 0.7976], ["H", "2i", 0.4233, 0.3805, 0.0649], ["H", "2i", 0.4503, 0.3573, 0.32], ["H", "2i", 0.4469, 0.103, 0.7944], ["H", "2i", 0.483, 0.0608, 0.5524], ["H", "2i", 0.4859, 0.2886, 0.4689], ["H", "2i", 0.5345, 0.629, 0.2802], ["H", "2i", 0.459, 0.7061, 0.0712], ["O", "2i", 0.3395, 0.8683, 0.6495]], "relaxed_in": "r²SCAN+rVV10", "starting_structure": "a measured one from the Crystallography Open Database"}, "values": {"filled_shells": {"C 2p": {"electrons_per_atom": 2.9, "centre_eV": -4.3, "lower_mark_eV": -9.0, "upper_mark_eV": -0.6}, "H 1s": {"electrons_per_atom": 0.7, "centre_eV": -5.26, "lower_mark_eV": -9.6, "upper_mark_eV": -2.6}, "O 2p": {"electrons_per_atom": 4.6, "centre_eV": -3.29, "lower_mark_eV": -6.6, "upper_mark_eV": -0.3}}, "shares_within_0.3_eV_of_the_valence_band_top_percent": {"C 2p": 79, "O 2p": 17, "H 1s": 3, "the rest": 2}, "shares_within_0.3_eV_of_the_conduction_band_bottom_percent": {"C 2p": 75, "O 2p": 19, "H 1s": 1, "the rest": 5}, "shares_of_the_highest_filled_state_percent": {"C 2p": 96, "H 1s": 3, "the rest": 1}, "shares_of_the_lowest_empty_state_percent": {"C 2p": 74, "O 2p": 20, "H 1s": 2, "the rest": 5}}, "ground_state": {"method": "r²SCAN+rVV10", "program": "our DFT code", "energy_above_hull_meV_per_atom": 158, "magnetic_order": "none"}, "notes_on_the_results": {"notes": ["The remaining notes are on the crystal's structure and ground state.", "Its volume ends 6% smaller than in the measured structure from which it began. The calculation leaves out thermal and zero-point expansion."]}, "run_times": {"this_property": ["Our DFT code, r²SCAN+rVV10 single point with density of states (80 atoms, 45 k-points, 308-point k-mesh for the density of states): 6.5 min on 16 vCPUs (Intel Xeon)."]}}